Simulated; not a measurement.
{"step": "SiHF* → SiH* + F*", "face": "C54-TiSi₂(131)", "about": "Part of a network of reactions for the thermal atomic layer deposition of TiSi2 on itself. The slab was cut from the crystal at rev-vdW-DF2's lattice (a = 4.805, b = 8.267, c = 8.541 Å), and is 7.5 Å thick, with its lowest 50% of atoms held and Si and Ti outermost. In rev-vdW-DF2 its surface energy is 10% above that of the lowest face that was tried, (111), at chemical potentials midway between those of the film's equilibria with its two neighbouring solids. In rev-vdW-DF2's tests of this slab with Cl, CO and an adatom, a finer k-mesh than the energies' moved an energy of adsorption by up to 0.01 eV (0.8%), a wider cell (where the site was the same) by 0.008 eV (0.5%), and more held layers by 0.01 eV (0.7%), where the percentages are of those energies' mean size. By rev-vdW-DF2's static energies this ending would take up more Si even at the film's Si-poor limit, so a lone fragment here binds to a face that would probably be partly covered. The film is taken to be this form of the crystal, though it may grow in another, or be amorphous.", "method": "Plane-wave PAW DFT in our DFT code. rev-vdW-DF2 made the structures and vibrations, from starts that learned potentials proposed, and r²SCAN+rVV10, optB88-vdW and RPBE are single points on those structures. optB88-vdW is close kin to rev-vdW-DF2, so their agreement shows little, and RPBE has no dispersion, so it binds large fragments too weakly. A star marks what is adsorbed. Each fragment is alone in its cell on a clean face, where a film that grows is crowded and rough. Energies are electronic, with no zero-point energy unless they say so. The slab is Ti24Si48, with its lowest 36 atoms held, in a cell of 1.11 nm² by 22.5 Å, with a dipole correction. Its k-mesh is 2×2 shifted for structures and 3×3 shifted for energies, which are extrapolated from a Gaussian smearing of 0.2 eV. Each energy had a search for lower electronic states. rev-vdW-DF2's also tested for a magnet, and the other methods have spin only where it found one. Wavenumbers are with the slab held still, so by the reduced mass the stretch of a bond to one of its atoms is too low, by up to about half where that atom is much the lighter. Reactants and products are each at their lowest found, and apart, from runs that aren't among those timed here. Atoms count as bonded within 1.22 times the sum of their covalent radii plus 0.1 Å, and hollows of different stacking aren't told apart.", "search": "The learned potential PET-MAD began 18 scans and 40 guesses with the bonds half made, and refined the lowest, which it also tried at 24 other places. Another learned potential climbed from 32 copies of the lowest tops. DFT tried 1 of the lowest paths, and a lower one may exist. Moves between sites and conformers are taken to be faster than the step. One calculator jumped between all these structures, which is the likely cause of any warning on its trajectory's energy.", "known_errors": ["Against 15 barriers of small molecules on Ru, Rh, Ir and NiAl, derived from measurements (three are those of functionals that match molecular beams, one of them RPBE), the mean absolute error was 0.41 eV (46% of the mean size) in rev-vdW-DF2, 0.50 (55%) in r²SCAN+rVV10, 0.35 (39%) in optB88-vdW and 0.16 (18%) in RPBE. On average rev-vdW-DF2 put the 7 from the gas 0.56 eV (77%) too low, the 5 splittings on the surface 0.29 eV (31%) too low and the 3 recombinations 0.28 eV (22%) too high. In rev-vdW-DF2, 29 differences between them of over 0.2 eV (0.87 on average) were 58% off, and 86% had the right sign. So rev-vdW-DF2 missed our pass mark (0.2 eV and 25%, with differences under 50% off and 85% right in sign). RPBE met it. Trends between faces are barely tested. No measured case had a halogen, a precursor or a large ligand, or was on Mo or a silicide.", "A random 162 steps were searched again on PET-MAD alone, about three times as hard and from another seed. In rev-vdW-DF2 its top was over 0.1 eV lower (about 14% of a typical barrier) in 24, and that much higher in 11. Only 10 of the lower ones were converged saddles that lead to the products, and those were at most 0.5 eV lower.", "As a test of the program alone, VASP made r²SCAN+rVV10 single points on the same structures for 1099 steps of smaller fragments without spin. Its barriers differed from our DFT code's by a mean 0.004 eV (0.6% of their mean size), and by at most 0.03."], "outcome": "The top is a saddle that was converged on DFT's forces, with a negative curvature along its mode. DFT relaxations from its two sides gave the structures before and after it. Those could stop at 0.05 eV/Å, so either may be a shelf and no true minimum. The saddle's mode hardly changes the reacting F–Si distance, so it's mainly another motion, such as a turn, a slide or an approach to the slab.", "top_above_the_reactants_eV": {"rev-vdW-DF2": 0.19, "r²SCAN+rVV10": 0.2, "optB88-vdW": 0.18, "RPBE": 0.24, "range": "0.06 eV, 30% of their mean size (0.02 eV without RPBE)"}, "reaction_energy_eV": {"rev-vdW-DF2": -0.67, "r²SCAN+rVV10": -0.56, "optB88-vdW": -0.7, "RPBE": -0.64, "range": "0.14 eV, 22% of their mean size (0.14 eV without RPBE)", "signs": "agree"}, "rates": {"about": "By transition-state theory, at kT/h over the highest in free energy of the top and the two sides, with no tunnelling, diffusion or count of equivalent paths. Where two fragments meet, a constant is per site, and is to be multiplied by both coverages. The adsorbate's atoms vibrate harmonically on a rigid slab, with imaginary modes and those under 50 cm⁻¹ raised to that, which understates the entropy of what is loosely bound.", "°C": [200, 300, 400], "forward": {"rev-vdW-DF2_zero_point_change_to_the_top_eV": -0.03, "rev-vdW-DF2_prefactor_over_the_top_at_300_°C_per_s": "3.0e+12", "log10_rate_constant_per_s": {"rev-vdW-DF2": [10.7, 11.1, 11.3], "r²SCAN+rVV10": [10.7, 11.0, 11.3], "optB88-vdW": [10.8, 11.1, 11.4], "RPBE": [10.2, 10.6, 10.9], "range": [0.6, 0.5, 0.5], "range_without_RPBE": [0.1, 0.1, 0.1]}}, "backward": {"rev-vdW-DF2_zero_point_change_to_the_top_eV": 0.01, "rev-vdW-DF2_prefactor_over_the_top_at_300_°C_per_s": "2.1e+12", "log10_rate_constant_per_s": {"rev-vdW-DF2": [3.0, 4.7, 5.8], "r²SCAN+rVV10": [4.1, 5.6, 6.6], "optB88-vdW": [2.7, 4.4, 5.6], "RPBE": [2.8, 4.5, 5.7], "range": [1.4, 1.2, 1.0], "range_without_RPBE": [1.4, 1.2, 1.0]}}}, "in_rev-vdW-DF2": {"apart": {"SiHF*": "Si to 3 Si and 2 Ti; H to 1 Ti", "F*": "F to 1 Ti", "SiH*": "Si to 3 Si and 2 Ti; H to 1 Ti"}, "along_the_path": {"before": {"eV_against_the_top_on_the_structures_mesh": -0.19, "parting_F1–Si2_Å": 1.63, "bonded": "Si to 3 Si and 2 Ti; H to 1 Ti"}, "top": {"eV_against_the_top_on_the_structures_mesh": 0.0, "parting_F1–Si2_Å": 1.78, "bonded": "F to 1 Ti; Si to 3 Si and 2 Ti"}, "after": {"eV_against_the_top_on_the_structures_mesh": -0.55, "parting_F1–Si2_Å": 3.07, "bonded": "F to 1 Ti; Si to 3 Si and 2 Ti"}}, "at_the_top": {"bonds_to_the_slab_Å": {"F1–Ti(s)": [2.19], "Si2–Si(s)": [2.36, 2.38, 2.54], "Si2–Ti(s)": [2.77, 2.77]}, "own_bonds_Å": {"F1–Si2": 1.78, "Si2–H3": 1.54}, "bader_charge_e": -0.47, "bader_charges_e": {"F1": -0.85, "Si2": 1.02, "H3": -0.63}, "work_function_eV": {"clean": 4.38, "with_it": 4.56}, "d_band_centre_of_the_bonded_atoms_when_clean_eV": 0.95, "largest_move_of_a_slab_atom_Å": 0.18, "wavenumbers_cm-1": "117i 136 234 253 274 420 509 748 1881", "structure_Å": "F1 0.00 0.00 1.95; Si2 0.74 1.36 1.07; H3 1.79 1.64 2.16; Ti(s) -0.46 -0.91 0.02; Si(s) 1.74 0.20 -0.73; Si(s) -1.20 1.49 -0.57; Si(s) 0.57 3.44 -0.06; Ti(s) 3.14 2.22 -0.02"}}, "run_times": ["a search for a fragment's poses with the learned potential PET-MAD (75 atoms): 260 s on 16 vCPUs (Intel Xeon).", "a search for a step's saddles with the learned potential PET-MAD (75 atoms): 605 s on 16 vCPUs (Intel Xeon).", "rev-vdW-DF2 search for a saddle and its ends in our DFT code, with the learned potential PET-MAD choosing the steps, 2 runs (75 atoms): 420 to 452 s each on 16 vCPUs (Intel Xeon).", "rev-vdW-DF2 relaxation of a slab in our DFT code (72 atoms): 31 s on 16 vCPUs (AMD EPYC).", "rev-vdW-DF2 single point on a slab in our DFT code, with a search for lower electronic states, 3 runs (72 to 75 atoms): 17 to 533 s each on 16 vCPUs (AMD EPYC, Intel Xeon).", "r²SCAN+rVV10 single point on a slab in our DFT code, with a search for lower electronic states, 2 runs (72 to 75 atoms): 87 to 97 s each on 16 vCPUs (AMD EPYC).", "optB88-vdW single point on a slab in our DFT code, with a search for lower electronic states, 2 runs (72 to 75 atoms): 25 to 41 s each on 16 vCPUs (AMD EPYC).", "RPBE single point on a slab in our DFT code, with a search for lower electronic states, 2 runs (72 to 75 atoms): 38 to 78 s each on 16 vCPUs (Intel Xeon).", "searches for saddles and their ends with a learned potential, and not DFT (75 atoms): 21 s on one shared H100.", "rev-vdW-DF2 force constants of an adsorbate by finite differences in our DFT code (75 atoms): 278 s on 16 vCPUs (Intel Xeon)."]}